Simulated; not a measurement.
{"formula": "LiNdTi2O6", "space_group": "Pmc2_1", "property": "large polarons", "method": {"name": "r²SCAN, by Fröhlich's model and Feynman's solution of it, from the band masses, the Born charges and the vibrations at Γ", "program": "our DFT code", "known_error": "In our tests on six simple semiconductors and halides, the electrons' coupling lay within 20% of the value that follows from measurements in five (listed by Devreese, arXiv:cond-mat/0004497) and was half of it in CuCl (whose measured phonon we took from memory), and holes, edges of d or f bands and compounds of Pb, Bi or Po weren't tested; none of those tests used our PAW files with 4f in the core."}, "notes": ["With 4f held in the core, the band edges are those of the other electrons, and the real crystal may have a 4f level between them.", "Masses are in electron masses, at the polar phonons' energy from each band edge, and α is the Fröhlich coupling. The model leaves out short-range forces, which can trap a carrier whatever its α.", "Here k is in the reciprocal vectors of the cell that is given.", "The remaining notes are on the crystal's structure and ground state.", "Nd is calculated as trivalent, with its 4f electrons held in the core, so their moment and levels are left out. Its PAW file is pslibrary's, regenerated with an added f projector that was set by agreement with VASP.", "The gap in r²SCAN is usually too narrow, but the 4f levels that are left out, above all Pr's and Tb's, can really lie inside a wide gap, and make the real one narrower still."], "structure": {"cell": {"a": 7.62, "b": 5.329, "c": 5.54}, "sites": [["Li", "2a", 0, 0.2106, 0], ["Nd", "2b", 0.5, 0.2354, 0.0782], ["Ti", "4c", 0.2332, 0.2619, 0.6006], ["O", "2a", 0, 0.1521, 0.6319], ["O", "2b", 0.5, 0.3257, 0.647], ["O", "4c", 0.2135, 0.4439, 0.9342], ["O", "4c", 0.2976, 0.0398, 0.3548]], "relaxed_in": "r²SCAN", "starting_structure": "a calculated one from the Materials Project"}, "values": {"electron_frohlich_coupling": null, "electron_polaron_binding_meV": null, "electron_polaron_mass_m_e": null, "hole_frohlich_coupling": null, "hole_polaron_binding_meV": null, "hole_polaron_mass_m_e": null, "mean_longitudinal_polar_phonon_meV": 85}, "ground_state": {"method": "r²SCAN", "program": "our DFT code", "energy_above_hull_meV_per_atom": 13, "magnetic_order_without_4f_moments": "none"}, "notes_on_the_results": {"notes": ["ε∞ is 5.16 and ε₀ is 35.4, and 1/ε∞ − 1/ε₀, as a mean over directions, is 0.165. The longitudinal polar modes that screen most lie between 61 and 106 meV.", "Electrons, at a point near k = (0.25, 0, 0): the conductivity mass is 4.6, and α uses ⟨√m⟩² = 6.0. Summed over the polar modes, α is 5.23, and with a mean phonon of 85 meV the length √(ħ/2mω) is 2.7 Å. The polaron is bound by 479 meV, and its mass is 68. With the band's anisotropy, the coupling is taken to add to the polaron's mass as α = 7.03 would in a round band. By direction and band, the masses run from about 2.4 to 21 or more, so one mass stands for them only roughly. The polaron's binding and mass are unsure, and α is rough, since the length is too short for a model that treats the crystal as a continuum. None of these numbers for the electrons counts as a value, since in r²SCAN another valley at a point near k = (0, 0.13, 0.13), or a flat stretch of the band, lies within 0.05 eV of their edge, and the model leaves that out.", "Holes, at the zone-boundary point k = (0.5, 0.5, 0): the conductivity mass is 3.3, and α uses ⟨√m⟩² = 4.7. Summed over the polar modes, α is 4.63, and with a mean phonon of 85 meV the length √(ħ/2mω) is 3.1 Å. The polaron is bound by 419 meV, and its mass is 24. With the band's anisotropy, the coupling is taken to add to the polaron's mass as α = 6.07 would in a round band. By direction and band, the masses run from about 1.8 to 12 or more, so one mass stands for them only roughly. The polaron's mass is unsure, since at so strong a coupling it rises steeply with any error in α, and the carrier may trap itself. None of these numbers for the holes counts as a value, since in r²SCAN another valley at a point near k = (0, 0.5, 0.36), or a flat stretch of the band, lies within 0.05 eV of their edge, and the model leaves that out."]}, "run_times": {"this_property": ["Our DFT code, r²SCAN DFPT Γ-point phonons, permittivity and Born charges with their ground state (20 atoms, 36 k-points, 144-point k-mesh for the field's response in a reduced basis): 8.4 min on 16 vCPUs (AMD EPYC).", "Our DFT code, r²SCAN single point with band energies, 2 runs (20 atoms, 36 k-points): 11 s (bands at 56 k-points) and 16 s (bands at 98 k-points) on 16 vCPUs (AMD EPYC).", "Our DFT code, r²SCAN single point with band energies, 4 runs (20 atoms, 36 k-points): from 8 s (bands at 10 k-points) to 9 s (bands at 7 k-points) on 4 vCPUs (AMD EPYC), summing to 35 s.", "Together these used 2.4 vCPU-hours."]}}